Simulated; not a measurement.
{"formula": "NaTlBa2Br6", "space_group": "R3", "property": "effective masses", "method": {"name": "r²SCAN+rVV10 without spin–orbit coupling or phonons, as the bare bands' conductivity masses, averaged over each edge's carriers at 300 K", "program": "The DFT code and BoltzTraP2 26.3.1"}, "notes": ["A carrier's mass is the harmonic mean over directions.", "The distance to the next band is the least at one k-point, among the states within 0.1 eV of the edge.", "Spin–orbit coupling on its heavy atoms can change the masses markedly.", "Coordinates of k are in the reciprocal axes of the conventional cell.", "The remaining notes are on the crystal's structure and ground state.", "Without spin–orbit coupling, the gap in r²SCAN+rVV10 of a halide of Tl or Pb is typically about 10% too narrow.", "With spin–orbit coupling a gap in r²SCAN+rVV10 is usually too narrow, so it needn't be nearer the real one than the gap without."], "caution": "Some of these results are doubtful; see the notes after them.", "values": {"electron_mass_mₑ": 1.4, "electron_masses_by_direction_mₑ": {"in the ab plane": 1.0, "along c": 3.9}, "electron_density_of_states_mass_mₑ": 1.8, "effective_density_of_conduction_states_at_300_K_per_cm3": 6e+19, "conduction_bottom_at": "zone-boundary point k = (0, 0, 1.5)", "distance_to_the_next_conduction_band_eV": 0.57, "hole_mass_mₑ": 8.7, "hole_masses_by_direction_mₑ": {"in the ab plane": 14, "along c": 5.0}, "hole_density_of_states_mass_mₑ": 8.8, "effective_density_of_valence_states_at_300_K_per_cm3": 6.5e+20, "valence_top_at": "zone-boundary point k = (0, 0, 1.5)", "distance_to_the_next_valence_band_eV": 0.75}, "structure": {"cell": {"a": 8.055, "c": 20.621}, "sites": [["Na", "3a", 0, 0, 0], ["Tl", "3a", 0, 0, 0.4918], ["Ba", "3a", 0, 0, 0.207], ["Ba", "3a", 0, 0, 0.6995], ["Br", "9b", 0.0071, 0.3712, 0.2657], ["Br", "9b", 0.0516, 0.6688, 0.7619]], "relaxed_in": "r²SCAN+rVV10", "starting_structure": "a calculated one from the Alexandria database"}, "ground_state": {"method": "r²SCAN+rVV10", "program": "dft", "energy_above_hull_meV_per_atom": 103, "magnetic_order": "none"}, "notes_on_the_results": {"on_the_method": {"known_error": "We have no test on bands as narrow as its holes', whose masses depend strongly on the functional, and whose real carriers often hop as small polarons."}}, "run_times": {"this_property": ["r²SCAN+rVV10 single point with band energies, 2 runs (10 atoms, 3×3×3 k-mesh): 11 s (bands at 1 k-point) and 25 s (bands at 23 k-points) on 4 vCPUs (Intel Xeon).", "r²SCAN+rVV10 single point with band energies, 4 runs (10 atoms, 3×3×3 k-mesh): from 7 s (bands at 140 k-points) to 33 s (bands at 320 k-points) on 16 vCPUs, summing to 89 s.", "BoltzTraP2, band interpolation and Boltzmann transport (10 atoms, 3 bands, 310 irreducible k-points): 4 s on 4 vCPUs (AMD EPYC).", "Together these used 26 vCPU-minutes."]}}